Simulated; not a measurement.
{"formula": "K2PdVSe4", "space_group": "Fddd", "property": "optical response and colour of a metal", "method": {"name": "r²SCAN+rVV10", "program": "dft", "known_error": "In our tests on 21 metals, its reflectance near 633 nm missed the measured one by 4 percentage points in the median, but by 19 to 28 in copper, TiN and AuAl₂, and in an earlier test by 38 in VN."}, "notes": ["The spectrum is that of independent particles, without local fields or spin–orbit coupling. The free electrons' damping isn't calculated, but taken as 0.1 eV. The transitions between bands are smeared by 0.1 eV, and their lifetimes, which would smooth peaks and dips, are left out.", "A reflectance is a flat surface's at normal incidence, and the colour is that of its mirror reflection in daylight. They and ε are means over polarisations. The film is free-standing and has that mean ε, and the sunlight is AM1.5G. The sphere is far smaller than the wavelength, and a value for a range is a mean over photon energy. The dip is the lowest clear local minimum from 390 to 750 nm, and its place is only rough.", "The lowest plasmon is taken as the first energy at which ε₁ rises through zero with an ε₂ under 2, or under 5 if that zero is sharp. The strongest peak of energy loss can lie far higher."], "values": {"unscreened_plasma_energy_of_free_electrons_eV": 1.42, "least_unscreened_plasma_energy_over_polarisations_eV": 1.14, "polarisation_of_plasmon_and_onset": "along a", "lowest_plasmon_eV": 0.72, "interband_onset_eV": null, "width_of_clear_window_above_plasmon_eV": 0.0, "reflectance_percent": {"450 nm": 28, "550 nm": 29, "633 nm": 28, "650 nm": 29}, "permittivity_at_633_nm": {"ε1": 6.5, "ε2": 6.6}, "dip_in_reflectance": {"wavelength_nm": 480, "reflectance_percent": 24}, "interband_ε2": {"0.5 eV": 11, "0.75 eV": 5.6, "1 eV": 2.0, "1.25 eV": 2.8, "1.5 eV": 3.6, "2 eV": 6.5, "3 eV": 5.9, "5 eV": 4.1}, "colour_CIELAB": {"L*": 60, "a*": 1, "b*": 3, "C*": 3}, "sunlight_absorbed_by_an_opaque_piece_percent": 73, "daylight_through_a_10_nm_film_percent": 51, "width_of_hyperbolic_range_eV": 0.0, "absorption_of_a_small_sphere_in_water_um2_per_um3": {"400 to 700 nm": 14, "700 to 1350 nm": 4.5}, "mean_interband_ε2_from_800_to_2500_nm": 4.4}, "structure": {"origin_choice": 2, "cell": {"a": 5.733, "b": 13.251, "c": 22.53}, "sites": [["K", "16g", 0.125, 0.125, 0.3037], ["Pd", "8a", 0.125, 0.125, 0.125], ["V", "8b", 0.125, 0.125, 0.625], ["Se", "32h", 0.1016, 0.2696, 0.8169]], "relaxed_in": "r²SCAN+rVV10", "starting_structure": "a calculated one from the Alexandria database"}, "ground_state": {"method": "r²SCAN+rVV10", "program": "dft", "energy_above_hull_meV_per_atom": 62, "magnetic_order": "none"}, "notes_on_the_results": {"notes": ["The free electrons' plasma energy is 1.42 eV (1.7 along a, 1.1 along b and 1.4 along c). The plasmon is given for light polarised along a, where the crystal conducts best. With the transitions between bands, the lowest plasmon lies at 0.72 eV, where that polarisation's ε₁ rises through zero and ε₂, with the free electrons' part, is 2.2. With such a loss a zero counts only if its width is under a fifth of its energy, and this one's width is 0.12 eV, which depends on the assumed damping. By axis, the lowest plasmons are: 0.72 eV along a, none under 8 eV (a zero at 0.37 eV is too damped) along b and 0.92 eV along c.", "Up to 8 eV, the mean ε₂ of the transitions between bands has local peaks of 7.0 at 2.2 eV and 5.1 at 4.7 eV. For light polarised along a, the ε₂ of the transitions between bands is already over 1 at 0.3 eV, the lowest energy that is looked at, so no onset is given. But it falls under 1 higher up. Counting only energies below 5 eV, it stays there longest from 0.80 eV, and that stretch ends at 1.12 eV. It is over 1 at the plasmon, so no clear window, in which it would stay under 1, opens there.", "At 633 nm, by axis, ε is 8.9 + 9.8i along a, 5.9 + 5.8i along b and 4.8 + 4.2i along c. Depending on the polarisation, it reflects 36% along a, 27% along b and 22% along c, a contrast of 14 points.", "Between 0.5 and 5 eV, a small sphere of it in water absorbs with its most prominent peak at 3.72 eV, where its cross-section for each volume is 44 μm² per μm³ and ε is −1.2 + 4.3i for the polarisation that absorbs most. By 5 eV that cross-section has risen further, to 52. The sphere's plasmon needs ε₁ near −3.5 and a small ε₂.", "From 3.20 eV to 4.23 eV, ε₁ is negative for one polarisation and positive for another, and that is the widest of several such stretches. But to count as hyperbolic it has to be larger in size than ε₂ in both, and no such range is 0.05 eV wide. Within that stretch it comes nearest at 3.60 eV, where ε is −1.8 + 5.3i along a, 4.2 + 3.7i along b and 2.2 + 6.2i along c."]}, "run_times": {"this_property": ["r²SCAN+rVV10 single point with independent-particle optics (16 atoms, 160 k-points, 80-point k-mesh for the optics, 251 bands, k·p interpolation between the k-points): 3.0 min on 16 vCPUs (Intel Xeon)."]}}